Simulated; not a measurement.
{"formula": "Sc2MnRh9", "space_group": "P4/mmm", "property": "plasma frequency and Fermi velocity", "method": {"name": "r²SCAN", "program": "The DFT code and BoltzTraP2 26.3.1", "known_error": "In our tests on 28 metals, its plasma frequencies missed the measured ones by 13% in the median and were mostly too high, most of all in the magnets Fe and FeSn, at 1.7 and 2.6 times the measured."}, "notes": ["BoltzTraP2 interpolated the bands from 13761 irreducible k-points. The sums over the Fermi surface are at 300 K, without spin–orbit coupling, averaged over magnetic domains. The plasma frequency is Drude's, unscreened. All electrons are taken to have one mean free path λ, which isn't calculated. Correlations that make electrons heavier are left out.", "These are the figures of the magnetic order that is given, and can change much with that order.", "The remaining notes are on the crystal's structure and ground state.", "r²SCAN can give a metal moments that are too large, or that the real one lacks, and can choose the wrong order."], "values": {"plasma_frequency_eV": 3.88, "rms_fermi_velocity_1e5_m_per_s": 3.3, "resistivity_times_mean_free_path_1e-16_ohm_m2": 12.4, "lowest_plasma_frequency_eV": 3.71, "highest_plasma_frequency_eV": 3.96, "resistivity_times_mean_free_path_along_best_axis_1e-16_ohm_m2": 12.1, "resistivity_times_mean_free_path_along_worst_axis_1e-16_ohm_m2": 12.8}, "structure": {"cell": {"a": 3.862, "c": 11.623}, "sites": [["Sc", "2g", 0, 0, 0.3322], ["Mn", "1a", 0, 0, 0], ["Rh", "1c", 0.5, 0.5, 0], ["Rh", "2e", 0, 0.5, 0.5], ["Rh", "2h", 0.5, 0.5, 0.3304], ["Rh", "4i", 0, 0.5, 0.1592]], "relaxed_in": "r²SCAN", "starting_structure": "a calculated one from the Alexandria database"}, "ground_state": {"method": "r²SCAN", "program": "dft", "energy_above_hull_meV_per_atom": 13, "magnetic_order": "antiferromagnetic"}, "notes_on_the_results": {"notes": ["The plasma frequency is 3.96 eV in the ab plane and 3.71 along c, with a root mean square of 3.88. On their own k-mesh, these sums have 0.76 states per eV and atom at the Fermi level.", "The resistivity times λ is 12.1 × 10⁻¹⁶ Ω m² in the ab plane and 12.8 along c, with a harmonic mean of 12.4."]}, "run_times": {"this_property": ["r²SCAN single point with band energies, 114 runs (24 atoms, 320 k-points, spin-polarised): from 67 s (bands at 49 k-points) to 5.4 min (bands at 222 k-points) on 16 vCPUs, summing to 4.5 h.", "BoltzTraP2, band interpolation and Boltzmann transport, 5 runs (24 atoms): from 5 s (40 bands, 49 irreducible k-points) to 29 s (42 bands, 1,865 irreducible k-points) on 4 vCPUs (Intel Xeon), summing to 56 s.", "BoltzTraP2, band interpolation and Boltzmann transport, 2 runs (24 atoms, 42 bands): 3.0 min (4,920 irreducible k-points) and 13 min (13,761 irreducible k-points) on 32 vCPUs.", "Together these used 81 vCPU-hours."]}}